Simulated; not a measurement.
{"formula": "RbMnScS3", "space_group": "Cmcm", "property": "effective masses", "method": {"name": "r²SCAN without spin–orbit coupling or phonons, as the bare bands' conductivity masses, averaged over each edge's carriers at 300 K", "program": "The DFT code and BoltzTraP2 26.3.1", "known_error": "We have no test on magnets or on bands as narrow as its holes', whose masses depend strongly on the functional, and whose real carriers often hop as small polarons."}, "notes": ["A carrier's mass is the harmonic mean over directions.", "The distance to the next band is the least at one k-point, among the states within 0.1 eV of the edge.", "The masses are averaged over magnetic domains.", "The moments are held in their order, which a real crystal may have lost at 300 K. Another order, even of nearly the same energy, can halve or double a heavy mass.", "Values are capped at 50 mₑ. A heavier mass is only rough, and the interpolation's noise can make it far too light.", "The remaining notes are on the crystal's structure and ground state.", "r²SCAN can choose the wrong magnetic order, or give one to a crystal that really has none."], "caution": "The crystal's structure or ground state is in some doubt; see the notes after the results.", "structure": {"cell": {"a": 3.856, "b": 14.791, "c": 10.185}, "sites": [["Rb", "4c", 0, 0.2603, 0.25], ["Mn", "4c", 0, 0.5387, 0.25], ["Sc", "4a", 0, 0, 0], ["S", "4c", 0, 0.9456, 0.25], ["S", "8f", 0, 0.385, 0.5503]], "relaxed_in": "r²SCAN", "starting_structure": "a calculated one from the Alexandria database"}, "values": {"electron_mass_mₑ": 1.7, "electron_masses_by_direction_mₑ": {"along c": 0.84, "along a": 1.6, "along b": "over 50"}, "electron_density_of_states_mass_mₑ": 3.5, "effective_density_of_conduction_states_at_300_K_per_cm3": 1.6e+20, "distance_to_the_next_conduction_band_of_its_spin_eV": 0.08, "hole_mass_mₑ": 4.1, "hole_masses_by_direction_mₑ": {"along b": 3.1, "along c": 3.6, "along a": 7.4}, "hole_density_of_states_mass_mₑ": 8.1, "effective_density_of_valence_states_at_300_K_per_cm3": 5.8e+20, "distance_to_the_next_valence_band_of_its_spin_eV": 0.0}, "ground_state": {"method": "r²SCAN", "program": "dft", "energy_above_hull_meV_per_atom": 17, "magnetic_order": "antiferromagnetic"}, "notes_on_the_results": {"notes": ["Electrons: 0.84 mₑ along c, 1.62 along a and 110 along b, with a harmonic mean of 1.65. Their density-of-states mass, with all bands and valleys, is 3.48 mₑ. At the edge's own wavevector, the next band of its spin lies 0.18 eV higher. Among the states within 0.1 eV of the edge, that vertical distance falls to about 0.08 eV.", "The magnetic cell is twice as large as the crystal's primitive cell. That folds the bands, so the next band can be the same one, brought from another wavevector.", "The remaining notes are on the crystal's structure and ground state.", "Without a U, the gap in r²SCAN of a compound with moments on an open d shell can be several times too narrow."]}, "run_times": {"this_property": ["r²SCAN single point with band energies, 7 runs (24 atoms, 72 k-points, spin-polarised): from 35 s (bands at 1 k-point) to 3.3 min (bands at 320 k-points) on 16 vCPUs (Intel Xeon), summing to 12 min.", "BoltzTraP2, band interpolation and Boltzmann transport (24 atoms, 20 bands, 773 irreducible k-points): 23 s on 4 vCPUs (AMD EPYC).", "Together these used 3.3 vCPU-hours."]}}